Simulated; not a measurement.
{"title": "Si₃H₈(g) → SiH(SiH₃)₂* + H*, at two top atoms that face each other across a trough (bare Si and bare Si) on otherwise H-covered Si(110)", "sort": "dissociative adsorption", "process": "epitaxy on Si from the vapour, or its doping, pretreatment or contamination", "equation": "Si₃H₈(g) → SiH(SiH₃)₂* + H*", "surface": "H-covered Si(110): unreconstructed. Each dangling bond bears H, except at the reacting site. The site is two top atoms that face each other across a trough (Si and Si), which are bare. What it costs to uncover a site isn't counted. In the equation, * marks a group on the surface.", "molecules": ["trisilane"], "series": [{"series": "dissociative adsorption, as the site changes (reaction: Si₃H₈(g) → SiH(SiH₃)₂* + H*; crystal: Si; face: (110); cover of the other sites: H)", "what_changes": "the site", "here": "at two top atoms that face each other across a trough (bare Si and bare Si)"}, {"series": "dissociative adsorption, as the reaction changes (crystal: Si; face: (110); cover of the other sites: H; at two top atoms that face each other across a trough (bare Si and bare Si))", "what_changes": "the reaction", "here": "Si₃H₈(g) → SiH(SiH₃)₂* + H*"}], "method": {"slab": "The slab has 5 atomic layers, and was built at the bulk's r²SCAN+rVV10 lattice constants. Its lowest layer is held, as is the underside's ending of H. The top's reconstruction and cover were chosen, and weren't tested against others. For this record DFT relaxed all but the 24 held atoms of the slab's 82 (Si₆₀H₂₂), in a periodic cell of 11.53 by 10.87 Å at 90° (1.25 nm²) that is 27.5 Å high.", "dft": "Plane-wave PAW DFT in our DFT code, with a cutoff of 510 eV (around which the plane waves fade out), a 2×2 mesh of k-points shifted from Γ by 0.5 and 0.5 of a step, Gaussian smearing of 0.02 eV and a dipole correction. Each gas is one molecule in a box, at the same cutoff. Structures were converged on r²SCAN+rVV10's own forces, to 0.03 eV/Å unless a doubt says otherwise, by our optimiser, in which a learned potential only chooses the next point. Each energy is then a single point with a search for lower electronic states, magnetic ones included. The values in HSE06-D3(BJ), rev-vdW-DF2 and RPBE are such single points on r²SCAN+rVV10's structures, and not those methods' own minima or saddles. RPBE has no dispersion term, so can put a state that dispersion binds, as it does a large adsorbed molecule, far too high.", "search": "Paths were searched with the potential PET-MAD (PET-MAD-S 1.6, learned from r²SCAN without spin), with D3(BJ) added. From 2 choices of reacting atoms it relaxed 112 poses with the bonds half made, tried to climb from 16 of them to saddles, and drove the bonds from 10 other starts, and found 10 paths, repeats included. 2 of the lowest paths were then tried in DFT. The record gives one that runs downhill from the gas if there is one, and otherwise the lowest, preferring those without side reactions. Each saddle has a negative curvature in DFT, and was followed down on both sides. A lower path, or another reaction altogether, may exist. Any barrier between the gas and the path's start wasn't searched for in DFT.", "zero_point_terms": "They are harmonic, from the vibrations of 13 atoms at and around the reacting bonds, with all the others held. Each is for r²SCAN+rVV10's own states, and needn't suit a method whose value is between others. None is given for a value whose free molecule isn't wholly among those atoms. "}, "known_errors": ["This sort of step missed our check against measurements. Against 3 measured activation energies of hydrides' and HCl's sticking on Si(001) and Ge(001), with zero-point terms added and the lowest of our mechanisms for each, r²SCAN+rVV10 was off by 0.33 eV on average (98% of their mean size), and too low in each. On the same structures the error was 0.26 eV (77%) in HSE06-D3(BJ), 0.21 eV (62%) in rev-vdW-DF2, 0.19 eV (57%) in RPBE. An apparent activation energy of sticking is only a rough measure of the saddle's energy from the gas.", "In 94 random steps of this kind, a second search with two to four times the tries found a path more than 0.1 eV lower, or one with no barrier, in 6, where barriers averaged 1.0 eV. Six slower ones hadn't ended, and neither search can find a mechanism that wasn't among its routes.", "On our structures, mostly of non-metals, VASP's single points repeated 133 of r²SCAN+rVV10's barriers to 0.008 eV on average (1% of their mean size), and 159 reaction energies to 0.012 eV (1%). A finer k-mesh moved such values by under 0.01 eV on average (under 1%), and by 0.17 eV at most.", "Energies are electronic ones, extrapolated to no smearing, with no zero-point, thermal or entropy terms and no spin–orbit coupling. They hold for this slab and coverage, and the slab's size wasn't varied for this case."], "doubts": ["Some of these results are doubtful; see the notes after them."], "reacting_bonds": {"site_and_mechanism": "SiH(SiH₃)₂ goes to a surface Si atom and H to the other", "bonds_to_form": ["Si83–Si5", "H92–Si8"], "bonds_to_break": ["Si83–H92"]}, "outcome": "One saddle was found on the path.", "values": [{"quantity": "barrier", "definition": "The energy of the saddle less that of the path's start.", "eV": {"r²SCAN+rVV10": 0.02, "HSE06-D3(BJ)": 0.04, "rev-vdW-DF2": 0.01, "RPBE": 0.01}, "agreement": "The slab's 3 methods with dispersion span 0.03 eV.", "zero_point_term_to_add_eV": {"r²SCAN+rVV10": -0.03}}, {"quantity": "saddle's energy from the gas", "definition": "The energy of the saddle less that of the reactants apart. It's negative where the saddle lies below the gas's level.", "eV": {"r²SCAN+rVV10": -0.32, "HSE06-D3(BJ)": -0.57, "rev-vdW-DF2": -0.53, "RPBE": 0.4}, "agreement": "The slab's 3 methods with dispersion agree on the sign, and span 0.25 eV, or 78% of r²SCAN+rVV10's value. RPBE, without dispersion, has the opposite sign to r²SCAN+rVV10."}, {"quantity": "reverse barrier", "definition": "The energy of the saddle less that of the path's end.", "eV": {"r²SCAN+rVV10": 2.26, "HSE06-D3(BJ)": 2.27, "rev-vdW-DF2": 2.05, "RPBE": 2.1}, "agreement": "The slab's 3 methods with dispersion span 0.22 eV, or 10% of r²SCAN+rVV10's value.", "zero_point_term_to_add_eV": {"r²SCAN+rVV10": -0.06}}, {"quantity": "largest rise", "definition": "Each method's own largest rise from one state to a later one, between the reactants and the products, among the states that it calculated. In r²SCAN+rVV10 it's from the path's start to the saddle.", "eV": {"r²SCAN+rVV10": 0.02, "HSE06-D3(BJ)": 0.04, "rev-vdW-DF2": 0.01, "RPBE": 0.4}, "agreement": "The slab's 3 methods with dispersion span 0.03 eV.", "zero_point_term_to_add_eV": {"r²SCAN+rVV10": -0.03}}, {"quantity": "adsorption energy", "definition": "The energy of the path's start less that of the reactants apart. It's negative where the gas binds, before it reacts. Only places near the reacting sites were searched.", "eV": {"r²SCAN+rVV10": -0.33, "HSE06-D3(BJ)": -0.61, "rev-vdW-DF2": -0.54, "RPBE": 0.4}, "agreement": "The slab's 3 methods with dispersion agree on the sign, and span 0.28 eV, or 85% of r²SCAN+rVV10's value. RPBE, without dispersion, has the opposite sign to r²SCAN+rVV10."}, {"quantity": "reaction energy", "definition": "The energy of the path's end less that of the reactants apart. It's negative where the step releases energy. The product is the minimum in which this path ends, and may not be the lowest.", "eV": {"r²SCAN+rVV10": -2.58, "HSE06-D3(BJ)": -2.84, "rev-vdW-DF2": -2.58, "RPBE": -1.7}, "agreement": "The slab's 3 methods with dispersion agree on the sign, and span 0.26 eV, or 10% of r²SCAN+rVV10's value. RPBE, without dispersion, has the same sign as r²SCAN+rVV10."}], "notes": ["In the potential, 4 of the 10 paths that were found reached the product with no saddle.", "No rate is given, since the barrier or the vibrations that were calculated don't support one."], "states": {"about": "All of these are r²SCAN+rVV10's, unless a key names another method. An atom's number is its place in the cell, and a bonded neighbour is any atom within about 1.3 times the sum of the covalent radii, which at a saddle can be a mere contact. Energies count from the surface before the step, with any arriving gas far away. An imaginary wavenumber is from DFT's curvature along a direction that the optimiser's model gave, so its size is a lower limit. Stiff vibrations are the harmonic ones above 1300 cm⁻¹, of the atoms around the reacting bonds alone. Bader's charges are left out where their basins were doubtful, and on a slab with covalent bonds between like atoms, where their signs can mislead. Löwdin's are on another scale, and are too positive by the electrons that their orbitals miss, as their mean shows. Atoms' moments are Hirshfeld's. A slab's gap and edges are those of the whole thin slab at its k-points, surface states and underside included, so they aren't the material's own. Those points omit Γ, so they can overstate even the slab's gap, and serve only to compare states. Where a molecule has no bound empty level, its LUMO is a state of its box. The dipole is the whole cell's, and is positive where its positive end is on top.", "in_order": [{"state": "the surface before the step", "is": "a minimum", "bonded_neighbours_Å": {"Si5": "Si2 2.33, Si17 2.33, Si3 2.33", "Si8": "Si11 2.33, Si20 2.33, Si10 2.33"}, "loewdin_charges_e": {"Si5": 0.02, "Si8": 0.02, "mean of all atoms": 0.04}, "moments_muB": {"cell": 0.0, "Si8": -0.57, "Si5": 0.57}, "gap_eV": {"r²SCAN+rVV10": 1.21, "HSE06-D3(BJ)": 1.55}, "band_edges_from_the_vacuum_eV": {"r²SCAN+rVV10": {"highest_filled": -5.09, "lowest_empty": -3.88}, "HSE06-D3(BJ)": {"highest_filled": -5.27, "lowest_empty": -3.73}}, "dipole_e_Å": -0.02}, {"state": "the arriving gas", "is": "a molecule of Si₃H₈", "lengths_Å": {"Si83–H92": 1.49}, "stiff_vibrations_per_cm": [2193, 2201], "bonded_neighbours_Å": {"Si83": "H93 1.49, H92 1.49, Si84 2.34, Si88 2.34", "H92": "Si83 1.49"}, "loewdin_charges_e": {"Si83": 0.24, "H92": -0.06, "mean of all atoms": 0.05}, "homo_lumo_gap_eV": {"r²SCAN+rVV10": 6.35, "HSE06-D3(BJ)": 6.88}}, {"state": "the path's start", "is": "a minimum", "energy_eV": -0.33, "lengths_Å": {"Si83–Si5": 3.76, "H92–Si8": 1.74, "Si83–H92": 1.59}, "stiff_vibrations_per_cm": [1654, 2236], "bonded_neighbours_Å": {"Si5": "Si17 2.36, Si2 2.36, Si3 2.37", "Si8": "H92 1.74, Si20 2.34, Si11 2.34, Si10 2.34", "Si83": "H93 1.48, H92 1.59, Si88 2.35, Si84 2.35", "H92": "Si83 1.59, Si8 1.74"}, "loewdin_charges_e": {"Si5": -0.27, "Si8": 0.24, "Si83": 0.33, "H92": -0.06, "mean of all atoms": 0.04}, "gap_eV": {"r²SCAN+rVV10": 0.91, "HSE06-D3(BJ)": 1.33}, "dipole_e_Å": 0.24}, {"state": "the saddle", "is": "a saddle", "energy_eV": -0.32, "lengths_Å": {"Si83–Si5": 3.48, "H92–Si8": 1.71, "Si83–H92": 1.63}, "angles_deg": {"H92–Si83–Si5": 69, "Si83–H92–Si8": 139}, "imaginary_wavenumber_per_cm": 49, "stiff_vibrations_per_cm": [1503, 2235], "bonded_neighbours_Å": {"Si5": "Si17 2.35, Si2 2.36, Si3 2.37", "Si8": "H92 1.71, Si20 2.33, Si11 2.34, Si10 2.35", "Si83": "H93 1.48, H92 1.63, Si88 2.33, Si84 2.35", "H92": "Si83 1.63, Si8 1.71"}, "loewdin_charges_e": {"Si5": -0.23, "Si8": 0.23, "Si83": 0.31, "H92": -0.08, "mean of all atoms": 0.04}, "gap_eV": {"r²SCAN+rVV10": 0.85, "HSE06-D3(BJ)": 1.21}, "dipole_e_Å": 0.16}, {"state": "the path's end", "is": "a minimum", "energy_eV": -2.58, "lengths_Å": {"Si83–Si5": 2.36, "H92–Si8": 1.49, "Si83–H92": 3.51}, "stiff_vibrations_per_cm": [2161, 2170], "bonded_neighbours_Å": {"Si5": "Si2 2.35, Si3 2.35, Si83 2.36, Si17 2.37", "Si8": "H92 1.49, Si10 2.34, Si20 2.34, Si11 2.35", "Si83": "H93 1.49, Si84 2.34, Si88 2.35, Si5 2.36", "H92": "Si8 1.49"}, "loewdin_charges_e": {"Si5": 0.01, "Si8": 0.15, "Si83": 0.09, "H92": -0.07, "mean of all atoms": 0.04}, "gap_eV": {"r²SCAN+rVV10": 2.05, "HSE06-D3(BJ)": 2.48}, "dipole_e_Å": -0.06}]}, "structures": {"about": "Positions in Å of the reacting groups and the atoms that hold them, with the vacuum along +z. The slab is periodic in its plane, so two bonded atoms may be printed a cell apart. The minima and saddles are r²SCAN+rVV10's.", "the path's start": "Si2 3.93 1.45 14.88; Si3 7.57 1.48 14.92; Si5 5.73 2.95 15.16; Si8 3.86 6.89 14.66; Si10 1.89 8.14 14.87; Si11 5.82 8.15 14.87; Si17 5.78 4.00 13.05; Si20 3.87 5.36 12.90; Si83 4.42 5.69 17.37; Si84 3.13 7.30 18.50; H85 3.52 8.68 18.14; H86 1.69 7.09 18.24; H87 3.40 7.07 19.95; Si88 4.33 3.56 18.37; H89 5.73 3.11 18.57; H90 3.69 3.76 19.70; H91 3.52 2.58 17.62; H92 3.86 5.66 15.88; H93 5.81 6.17 17.23", "the saddle": "Si2 3.91 1.44 14.87; Si3 7.57 1.49 14.93; Si5 5.71 2.94 15.13; Si8 3.87 6.86 14.68; Si10 1.91 8.12 14.89; Si11 5.82 8.14 14.88; Si17 5.77 4.01 13.03; Si20 3.86 5.38 12.88; Si83 4.56 5.36 17.36; Si84 3.24 6.95 18.49; H85 3.58 8.34 18.10; H86 1.79 6.71 18.22; H87 3.49 6.78 19.94; Si88 4.41 3.27 18.39; H89 5.78 2.68 18.40; H90 3.94 3.46 19.79; H91 3.45 2.38 17.70; H92 3.97 5.61 15.85; H93 5.94 5.87 17.28", "the path's end": "Si2 3.84 1.36 14.87; Si3 7.68 1.36 14.86; Si5 5.76 2.71 14.95; Si8 3.83 6.81 14.84; Si10 1.91 8.16 14.87; Si11 5.76 8.14 14.89; Si17 5.77 4.09 13.02; Si20 3.84 5.44 12.95; Si83 6.02 3.46 17.18; Si84 5.08 5.29 18.29; H85 5.50 6.61 17.76; H86 3.60 5.22 18.32; H87 5.59 5.17 19.69; Si88 5.33 1.65 18.51; H89 5.79 0.34 17.99; H90 5.88 1.83 19.88; H91 3.85 1.63 18.60; H92 3.77 5.89 16.01; H93 7.50 3.58 17.39"}, "notes_on_the_results": {"doubts": ["At the saddle none of the step's own bonds is clearly forming or breaking: each is either well beyond a bond's length or little changed by the unstable mode, in which H85 moves most. So it's either a very loose saddle or that of another motion on the way, such as a group's turning. Values that rest on it are this path's, and a better path may lie lower."]}, "run_times": ["relaxations with the learned potential PET-MAD and D3(BJ) (82 atoms): 25 s on 8 vCPUs (AMD EPYC).", "r²SCAN+rVV10 relaxation in our DFT code, with the learned potential PET-MAD choosing the steps, 8 runs (82 to 93 atoms): 34 to 389 s each on 16 vCPUs (AMD EPYC, Intel Xeon).", "r²SCAN+rVV10 single point in our DFT code, with a search for lower electronic states, 11 runs (82 to 93 atoms): 125 to 298 s each on 16 vCPUs (AMD EPYC, Intel Xeon).", "search for the step's paths with the learned potential PET-MAD and D3(BJ) (93 atoms): 2,075 s on 16 vCPUs (AMD EPYC).", "r²SCAN+rVV10 relaxation of a molecule in our DFT code, with the learned potential PET-MAD choosing the steps (11 atoms): 22 s on 8 vCPUs (AMD EPYC).", "r²SCAN+rVV10 single point of a molecule in our DFT code, with a search for lower electronic states (11 atoms): 31 s on 8 vCPUs (AMD EPYC).", "r²SCAN+rVV10 search for saddles and their ends in our DFT code, with the learned potential PET-MAD choosing the steps (93 atoms): 5,590 s on 16 vCPUs (Intel Xeon).", "rev-vdW-DF2 single point of a molecule in our DFT code, with a search for lower electronic states (11 atoms): 13 s on 8 vCPUs (AMD EPYC).", "RPBE single point of a molecule in our DFT code, with a search for lower electronic states (11 atoms): 8 s on 8 vCPUs (AMD EPYC).", "HSE06-D3(BJ) single point of a molecule in our DFT code, with a search for lower electronic states (11 atoms): 28 s on 8 vCPUs (AMD EPYC).", "rev-vdW-DF2 single point in our DFT code, with a search for lower electronic states (82 atoms): 79 s on 16 vCPUs (AMD EPYC).", "RPBE single point in our DFT code, with a search for lower electronic states (82 atoms): 82 s on 16 vCPUs (AMD EPYC).", "HSE06-D3(BJ) single point in our DFT code, with a search for lower electronic states (82 atoms): 15 s on one H200.", "rev-vdW-DF2 single points on 3 structures in our DFT code, with a search for lower electronic states (93 atoms): 153 s on 16 vCPUs (AMD EPYC).", "RPBE single points on 3 structures in our DFT code, with a search for lower electronic states (93 atoms): 204 s on 16 vCPUs (Intel Xeon).", "HSE06-D3(BJ) single points on 3 structures in our DFT code, with a search for lower electronic states (93 atoms): 38 s on one H200.", "r²SCAN+rVV10 force constants by finite differences in our DFT code, 4 runs (82 to 93 atoms): 601 to 1,261 s each on 16 vCPUs (AMD EPYC, Intel Xeon).", "r²SCAN+rVV10 force constants by finite differences in our DFT code (11 atoms): 185 s on 8 vCPUs (AMD EPYC)."]}